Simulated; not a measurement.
{"subject": "ZnSe with Li on 1.56% of the Zn sites (3.4×10²⁰ cm⁻³)", "series": ["Dopants on 1.56% of the Zn sites of ZnSe (3.4×10²⁰ cm⁻³)", "Li on Zn in ZnSe"], "host": {"name": "ZnSe", "space_group": "F-43m", "conventional_vectors_ang": {"a": [5.667, 0.0, 0.0], "b": [0.0, 5.667, 0.0], "c": [0.0, 0.0, 5.667]}, "about": "Its lattice was relaxed beforehand in our DFT code, with r²SCAN.", "conduction_edge_at": "Γ", "valence_edge_at": "Γ"}, "cell": {"about": "One neutral dopant in a periodic cell with the undoped lattice, so the dopants form an ordered array, all of them substitutional, with no pairs, clusters or compensating defects. It doesn't show whether so much can be dissolved, or how much of it would be active in a real sample. In particular, one neutral dopant can't form a negative DX centre by taking another's electron.", "formula": "Zn63Se64Li", "nearest_dopants_apart_ang": 16.0, "vectors_ang": [[0.0, 11.333, 11.333], [11.333, 0.0, 11.333], [11.333, 11.333, 0.0]]}, "structure": {"method": "r²SCAN in VASP 6.6.1 (our patched build), on a k-mesh of 3×3×3, through Γ, with our own optimiser. PBEsol first relaxed 6 starts with no symmetry in a cell of 64 atoms: the dopant on its site, with its neighbours moved out or in, with a bond broken in either of two ways, and shaken. r²SCAN then relaxed the lowest few there, each with the symmetry that it nearly had, and the best once more with no symmetry and a bond stretched. The lowest, and up to three others that might be lower at this concentration, were then relaxed in this cell. A form with less symmetry is taken only if it's lower by about 0.03 eV. In r²SCAN, a dopant whose valence differs from the replaced atom's began with a moment, and unless one is given lost it, or was lower without it. A hybrid's own relaxation, which wasn't run, might trap a carrier that this leaves free.", "site": "Zn site, beside 4 Se", "point_group": "-43m", "keeps_the_site's_symmetry": true, "dopant's_move_ang": 0.0, "bonds_ang": ["Se 2.473", "Se 2.473", "Se 2.473", "Se 2.473"], "the_replaced_atom's_bonds_ang": ["Se 2.454", "Se 2.454", "Se 2.454", "Se 2.454"], "atoms_near_the_dopant_ang": ["Li 0.000 0.000 0.000", "Se 1.428 -1.428 -1.428", "Se -1.428 -1.427 1.428", "Se 1.428 1.428 1.428", "Se -1.428 1.428 -1.428", "Zn 2.817 2.817 0.031", "Zn -2.817 -2.817 0.031", "Zn 2.817 0.031 2.817", "Zn -0.031 -2.817 2.817", "Zn -2.817 0.031 -2.817", "Zn -0.031 2.817 -2.817", "Zn 0.031 2.817 2.817", "Zn -2.817 -0.031 2.817", "Zn -2.817 2.817 -0.031", "Zn 0.031 -2.817 -2.817", "Zn 2.817 -0.031 -2.817", "Zn 2.817 -2.817 -0.031"]}, "lattice_strain": {"method": "r²SCAN in VASP 6.6.1 (our patched build): the doped cell's stress, less the undoped cell's and corrected for the plane waves' cutoff and the forces left on its atoms, over the host's stiffness. This is the strain that would free the cell, to first order, averaged over the dopant's orientations. It includes the free carriers' own effect. The bands below are at the undoped lattice, and the gap's further change is the undoped host's under this strain, in r²SCAN.", "known_error": "Against measured lattices, for 17 dopants in Si, Ge, diamond, GaAs, GaSb and two oxides, the median error in the strain over the dopants' density was 0.25 Å³, or 9%, with every sign right, which passed our check. In those oxides, Nb's in SrTiO₃ was 1% too large, and Sn's in In₂O₃ 37% too small. It has no layered host.", "mean_linear_strain_percent": -0.015, "linear_strain_over_the_dopants'_density_ang3": -0.43, "gap's_further_change_eV": 0.002}, "bands": {"method": "Each method is a self-consistent run in VASP 6.6.1 (our patched build) on the structure above, with a Gaussian smearing of 0.08 eV and no spin–orbit coupling. Our own script unfolds its orbitals by projecting them on the host's Bloch states. A doped cell's band edge is where most of the weight of the host's edge state has gone, so the dopant's own states may lie in the gap beyond it. Where the dopant splits degenerate states, an edge or valley is the mean of those that fold onto one k-point of the cell. Changes are from the same cell with no dopant, and an edge's own shift is against the mean potential at the cores of the host's atoms beyond the dopant's neighbours. A share on an atom is that of the weight within all the atoms' spheres. Carriers count as free where over half of their orbital (or 35%, if that gives a whole number of them) lies on the host's few states nearest the edge, or nearly all on its nearest dozen, and the edge itself holds some. Two filled orbitals that share one such state evenly count as one. The plane waves reach 430 eV, with the PAW files Li_GW, Se_GW and Zn_GW. The undoped host's Fermi surface for that many carriers comes from fine k-meshes of its primitive cell, in the same method, at 0 K, and gives the rigid bands' values. The unfolded band's shift and slope at 4 pairs of k-points then give the values with the dopant, and those with the same carriers in a uniform background in its place. Those points lie away from the array's Bragg planes, on HSE06's surface for the nearest of 0.5, 1, 2 or 3 carriers in the cell. An ordered array also slows an orbital just by mixing in the host's states that it folds nearby, as a random alloy wouldn't. So the slope is divided by that which the same mixture of up to 14 of the nearest would have in the rigid bands. The Fermi level and the edges keep the array's repulsion between those states, except among nearly level ones, whose mean is taken. The optical mass is ne²/ε₀ωp², with ωp unscreened, so a measured plasma edge lies lower by about √ε∞. It has no enhancement by phonons. None of these functionals has the carriers' dynamical screening, which narrows a real doped crystal's gap, and only the hybrid has part of their exchange. The absorption edge is the lowest vertical transition that the carriers don't block, whether or not it's allowed, with no excitons or band tails. The band that holds no carriers is taken to shift as its edge does. The array folds host states near the valence edge onto each other, and the dopant's self-consistent potential mixes them. The scattering potential is the root-mean-square matrix element between those that first become nearly level, about 0.13 eV from the edge and 0.48 Å⁻¹ apart, times the cell's volume. Where a second band is nearly level at the same wavevector, the mean includes the element with it too, which may be zero by symmetry. In the Born approximation the rate of scattering between them goes as its square. It isn't a mobility, and says nothing of scattering between other states. It's left out where the dopant mixes them strongly with further levels.", "known_error": "The masses missed our check against measured plasma energies: for 10 pairs of host and dopant, HSE06's median error was 32%, and the meta-GGAs' 19 to 34%. In HSE06, Mo in In₂O₃ got no mass, and counts as a miss. P in Ge was within 1%, Sn in In₂O₃ about 10% too light, C in GaAs 45% too heavy, and Nb in SrTiO₃ 65% too light. Two labs' masses for Al in ZnO themselves differ by a factor of 1.8. The rise of the absorption edge, or of the Fermi level over the valence edge, missed our check: for 10 donors in oxides and GaN, HSE06's was always above the measured one, by a median of 0.24 eV, or 82%, and the meta-GGAs' by 0.23 to 0.29 eV. It had the right order in 39 of the 41 pairs of one lab's samples that differ by over 0.05 eV. The gap's narrowing by carriers missed our check: for Si in β-Ga₂O₃ and Zn in GaAs, HSE06 gave only about 12% of that inferred from measurements, and the meta-GGAs about 5%. In our tests on F in ZnO and Al in Si, a cutoff of 620 eV with finer grids moved the meta-GGAs' change of gap, Fermi level and mass by at most 1%. For Al in 54 atoms of Si, a finer k-mesh moved HSE06's by 3%, 1% and under 1%. The array's shape matters. For 147 dopants in two shapes of cell, scaled to one concentration, r²SCAN's change of gap differed by a median of 0.012 eV (28% of it), and for one in ten by over 0.04 eV, or more than its own size. Between two shapes of cell, for 120 donors and acceptors in r²SCAN, the dopant's effect on the Fermi level differed by a median of 0.006 eV (2% of its depth), and for one in ten by over 0.04 eV (9%). Its effect on the mass differed by under 4% of the mass for nine in ten. ", "r²SCAN, a meta-GGA": {"k_mesh": "3×3×3, through Γ", "spin": "It was run without spin.", "outcome": "Each dopant gives 1 free hole to the host's valence band, or 3.4×10²⁰ cm⁻³.", "undoped_gap_eV": 1.85, "gap_change_eV": 0.019, "conduction_edge": {"shift_eV": 0.052, "weight_kept_percent": 98, "on_the_dopant_percent": 0.1}, "valence_edge": {"shift_eV": 0.033, "weight_kept_percent": 97, "on_the_dopant_percent": 0.3}, "free_holes": {"with_the_dopant": {"fermi_level_below_the_valence_edge_eV": 0.088, "fermi_level_below_the_conduction_edge_eV": 1.957, "absorption_edge's_rise_eV": 0.184, "optical_mass_in_electron_masses": 0.696, "unscreened_plasma_energy_eV": 0.825}, "undoped_in_a_uniform_background": {"gap_change_eV": 0.009, "fermi_level_below_the_valence_edge_eV": 0.091, "absorption_edge's_rise_eV": 0.178, "optical_mass_in_electron_masses": 0.67, "unscreened_plasma_energy_eV": 0.841}, "undoped_with_rigid_bands": {"fermi_level_below_the_valence_edge_eV": 0.091, "absorption_edge's_rise_eV": 0.168, "optical_mass_in_electron_masses": 0.668, "unscreened_plasma_energy_eV": 0.842, "states_at_the_fermi_level_per_eV_cm3": 5.7e+21}, "rigid_bands'_change_with_spin_orbit_coupling": {"fermi_level's_depth_eV": 0.066, "optical_mass_percent": 16}}, "band_at_the_fermi_surface": {"slope_over_the_undoped_band's": 0.96, "at_each_pair_of_k_points": [0.96, 0.96, 0.96, 0.96], "with_only_the_seven_nearest_put_down_to_the_array": 0.96, "with_the_array's_own_slowing": 0.94, "weight_kept_percent": 95, "on_the_dopant_percent": 0.3, "on_the_replaced_atom_when_undoped_percent": 0.3}, "scattering_potential_for_holes_eV_ang3": 25.0}, "TASK, a meta-GGA made for band gaps": {"k_mesh": "3×3×3, through Γ", "spin": "It was run without spin.", "outcome": "Each dopant gives 1 free hole to the host's valence band, or 3.4×10²⁰ cm⁻³.", "undoped_gap_eV": 2.81, "gap_change_eV": 0.013, "conduction_edge": {"shift_eV": 0.043, "weight_kept_percent": 98, "on_the_dopant_percent": 0.1}, "valence_edge": {"shift_eV": 0.031, "weight_kept_percent": 97, "on_the_dopant_percent": 0.2}, "free_holes": {"with_the_dopant": {"fermi_level_below_the_valence_edge_eV": 0.089, "fermi_level_below_the_conduction_edge_eV": 2.912, "absorption_edge's_rise_eV": 0.176, "optical_mass_in_electron_masses": 0.7, "unscreened_plasma_energy_eV": 0.822}, "undoped_in_a_uniform_background": {"gap_change_eV": 0.012, "fermi_level_below_the_valence_edge_eV": 0.092, "absorption_edge's_rise_eV": 0.178, "optical_mass_in_electron_masses": 0.671, "unscreened_plasma_energy_eV": 0.84}, "undoped_with_rigid_bands": {"fermi_level_below_the_valence_edge_eV": 0.092, "absorption_edge's_rise_eV": 0.166, "optical_mass_in_electron_masses": 0.669, "unscreened_plasma_energy_eV": 0.841, "states_at_the_fermi_level_per_eV_cm3": 5.7e+21}}, "band_at_the_fermi_surface": {"slope_over_the_undoped_band's": 0.96, "at_each_pair_of_k_points": [0.96, 0.95, 0.96, 0.95], "with_only_the_seven_nearest_put_down_to_the_array": 0.95, "with_the_array's_own_slowing": 0.94, "weight_kept_percent": 95, "on_the_dopant_percent": 0.3, "on_the_replaced_atom_when_undoped_percent": 0.4}, "scattering_potential_for_holes_eV_ang3": 25.0}, "LAK, a meta-GGA made for gaps and bonding": {"k_mesh": "3×3×3, through Γ", "spin": "It was run without spin.", "outcome": "Each dopant gives 1 free hole to the host's valence band, or 3.4×10²⁰ cm⁻³.", "undoped_gap_eV": 2.322, "gap_change_eV": 0.013, "conduction_edge": {"shift_eV": 0.049, "weight_kept_percent": 98, "on_the_dopant_percent": 0.1}, "valence_edge": {"shift_eV": 0.035, "weight_kept_percent": 97, "on_the_dopant_percent": 0.3}, "free_holes": {"with_the_dopant": {"fermi_level_below_the_valence_edge_eV": 0.086, "fermi_level_below_the_conduction_edge_eV": 2.422, "absorption_edge's_rise_eV": 0.175, "optical_mass_in_electron_masses": 0.72, "unscreened_plasma_energy_eV": 0.811}, "undoped_in_a_uniform_background": {"gap_change_eV": 0.006, "fermi_level_below_the_valence_edge_eV": 0.089, "absorption_edge's_rise_eV": 0.171, "optical_mass_in_electron_masses": 0.693, "unscreened_plasma_energy_eV": 0.827}, "undoped_with_rigid_bands": {"fermi_level_below_the_valence_edge_eV": 0.089, "absorption_edge's_rise_eV": 0.165, "optical_mass_in_electron_masses": 0.691, "unscreened_plasma_energy_eV": 0.828, "states_at_the_fermi_level_per_eV_cm3": 5.8e+21}}, "band_at_the_fermi_surface": {"slope_over_the_undoped_band's": 0.96, "at_each_pair_of_k_points": [0.96, 0.96, 0.96, 0.96], "with_only_the_seven_nearest_put_down_to_the_array": 0.95, "with_the_array's_own_slowing": 0.94, "weight_kept_percent": 95, "on_the_dopant_percent": 0.3, "on_the_replaced_atom_when_undoped_percent": 0.4}, "scattering_potential_for_holes_eV_ang3": 25.0}, "no_result": {"HSE06": "It wasn't run in this cell."}, "agreement": "The methods agree on the number of free carriers. At the undoped lattice the gap widens in r²SCAN, TASK and LAK. Against the rigid bands', the optical mass changes by no more than 8% in r²SCAN, TASK and LAK."}, "run_times": ["PBEsol relaxation of a doped cell in VASP, 6 runs (64 atoms): 362 to 809 s each on 8 vCPUs (AMD EPYC, Intel Xeon).", "r²SCAN relaxation of a doped cell in VASP, 3 runs (64 to 128 atoms): 1,909 to 6,365 s each on 32 vCPUs (AMD EPYC, Intel Xeon).", "r²SCAN bands of the doped cell in VASP (128 atoms): 2,622 s on 32 vCPUs (Intel Xeon).", "r²SCAN bands of the undoped cell in VASP (128 atoms): 2,644 s on 32 vCPUs (Intel Xeon).", "r²SCAN bands of the undoped cell with carriers in a uniform background in VASP (128 atoms): 3,876 s on 32 vCPUs (AMD EPYC).", "TASK bands of the doped cell in VASP (128 atoms): 5,908 s on 32 vCPUs (AMD EPYC).", "TASK bands of the undoped cell in VASP (128 atoms): 9,332 s on 32 vCPUs (AMD EPYC).", "TASK bands of the undoped cell with carriers in a uniform background in VASP (128 atoms): 6,078 s on 32 vCPUs (AMD EPYC).", "LAK bands of the doped cell in VASP (128 atoms): 2,983 s on 32 vCPUs (Intel Xeon).", "LAK bands of the undoped cell in VASP (128 atoms): 3,837 s on 32 vCPUs (Intel Xeon).", "LAK bands of the undoped cell with carriers in a uniform background in VASP (128 atoms): 3,460 s on 32 vCPUs (AMD EPYC).", "r²SCAN stress of the doped cell in VASP (128 atoms): 5,123 s on 32 vCPUs (AMD EPYC).", "r²SCAN stress of the undoped cell in VASP (128 atoms): 3,725 s on 32 vCPUs (AMD EPYC)."]}